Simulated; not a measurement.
{"formula": "CaLa2YAs4", "space_group": "P2/m", "property": "electric field gradients and quadrupole couplings", "method": {"name": "r²SCAN+rVV10", "program": "dft", "known_error": "In our tests on 74 crystals, 83 quadrupole couplings of various elements lay typically 10% from the measured ones, and within 25% four times in five, though small ones can be far off."}, "notes": ["The gradients are for atoms at rest. Vzz is the tensor's principal value of largest size. A coupling is the size of eQVzz/h, for the isotope's tabulated quadrupole moment Q (Stone, IAEA, INDC(NDS)-0833, 2021). A site's number counts its element's sites in the structure's order."], "values": {"sites": {"Ca": {"Vzz_1e21_V_per_m2": -0.1, "asymmetry": 0.45, "isotope": "43Ca", "quadrupole_coupling_size_MHz": 0.102, "highest_NQR_line_MHz": 0.021}, "La1": {"Vzz_1e21_V_per_m2": 1.26, "asymmetry": 0.39, "isotope": "139La", "quadrupole_coupling_size_MHz": 6.26, "highest_NQR_line_MHz": 1.32}, "La2": {"Vzz_1e21_V_per_m2": 1.43, "asymmetry": 0.42, "isotope": "139La", "quadrupole_coupling_size_MHz": 7.14, "highest_NQR_line_MHz": 1.5}, "Y": {"Vzz_1e21_V_per_m2": -0.28, "asymmetry": 0.62}, "As1": {"Vzz_1e21_V_per_m2": 1.03, "asymmetry": 0.13, "Vzz_axis": "at 64° to its shortest bond (to Y)", "isotope": "75As", "quadrupole_coupling_size_MHz": 7.71, "highest_NQR_line_MHz": 3.87}, "As2": {"Vzz_1e21_V_per_m2": 1.77, "asymmetry": 0.61, "Vzz_axis": "at 71° to its shortest bond (to Y)", "isotope": "75As", "quadrupole_coupling_size_MHz": 13.3, "highest_NQR_line_MHz": 7.05}}}, "structure": {"cell": {"a": 7.309, "b": 4.286, "c": 7.449, "beta": 109.79}, "sites": [["Ca", "1a", 0, 0, 0], ["La", "1e", 0.5, 0.5, 0], ["La", "1g", 0.5, 0, 0.5], ["Y", "1f", 0, 0.5, 0.5], ["As", "2m", 0.2391, 0, 0.7418], ["As", "2n", 0.2426, 0.5, 0.2532]], "relaxed_in": "r²SCAN+rVV10", "starting_structure": "a calculated one from the Alexandria database"}, "ground_state": {"method": "r²SCAN+rVV10", "program": "dft", "energy_above_hull_meV_per_atom": 87, "magnetic_order": "none"}, "notes_on_the_results": {"notes": ["By Löwdin's projections, As1's p orbital along the axis of Vzz holds 1.32 electrons, and the two across it 1.34 each on average; As2's p orbital along the axis of Vzz holds 1.31 electrons, and the two across it 1.33 each on average. These counts move charge from anions to cations, so they compare only between sites with like neighbours, and to about 0.03 electron. In our tests an imbalance of under 0.2 electron followed the gradient poorly.", "At Ca, La1, La2 and Y, a coarser mesh of k-points may change the gradient by up to a quarter, or by 0.04 × 10²¹ V/m² where it is small."]}, "run_times": {"this_property": ["r²SCAN+rVV10 single point with electric field gradients, 2 runs (8 atoms): 17 s (896 k-points) and 38 s (1,760 k-points) on 16 vCPUs (AMD EPYC).", "r²SCAN+rVV10 single point (8 atoms, 384 k-points): 17 s on 16 vCPUs (AMD EPYC).", "Together these used 19 vCPU-minutes."]}}